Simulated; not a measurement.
{"material": "amorphous SiO₂/largely crystalline HfO₂ with an oxide layer of Ta, at 10.9×10¹⁴ cations/cm²", "family": "thinner and thicker dipole layers between amorphous silica and largely crystalline hafnia", "design": {"dopant": "Ta", "codopant": null, "share": 50, "cations": 12}, "added_cations_1e14_per_cm2": {"Ta": 10.88}, "method": "Learned potentials made this structure. NEP89 quenched the two films, and PET-MAD relaxed them, and then, with every mass set to 25 u, melted the middle of the stack at 5000 K, held it at 3200 K for 4.5 ps, cooled it to 1400 K in 9 ps and then to 100 K, and relaxed it. r²SCAN at 500 eV (PAW, Γ point, dipole correction) then relaxed it for up to 12 steps, towards 0.12 eV/Å. Atoms tagged 0 stayed where the potentials put them, and those tagged 2 moved as one body. The undoped stacks' and crystalline oxides' values were calculated beforehand in the DFT code, with the same PAW files. A threshold shift is the vacuum step of a blank, which is the same stack with a layer of HfO₂, less this stack's. The blank's layer has as many cations as this one. What HSE06 adds to the blank is taken from a blank with eight. No cell was tested for whether bonds still join the silica to the hafnia.", "check_against_measurements": "At this dose the method failed its check. With La, Al and Y, mean shifts from the blank were 0.37 V off, where predicting no shift gives 0.29, though the three came out in the measured order. From the stack with no layer, which wasn't the check's zero, they were 0.20 V off. The measured values were interpolated or scaled from other doses, and the other elements and quantities are unchecked at this one. Measured with Ta alone, in other stacks: about +0.1 V from a cap of unknown dose (Sato et al., VLSI Symposium 2008).", "limits": "There is no silicon channel, gate metal or fixed charge, and the layer was put at the interface by hand. The potentials have no explicit long-range electrostatics. PET-MAD's energies favour large dipoles more than r²SCAN's do, so it probably exaggerates differences between layers. The slab's free faces can set its gap. The melt's height is fixed by an assumed volume for each oxide, which the added thickness mostly repeats.", "note": "This is one small glass. Its step scatters from glass to glass by 0.6 to 1.2 V, depending on the layer, so only the mean of many is a prediction. A state's shares are as the DFT code divides it among the atoms, and another division would give other shares.", "zero_of_the_shifts": "The blank only adds HfO₂ to HfO₂, which should shift nothing, yet its vacuum step lies 0.41 ± 0.05 V from that of the stack with no layer, for an unknown cause. So the zero of these shifts is unsure by about that much, and those from the blank were mostly more negative than the measured ones. This layer's mean shift is negative from the blank and positive from the stack with no layer, so the calculation doesn't show which way it moves a threshold.", "threshold_shift_of_all_cells_V": {"mean": -0.365, "standard_error": 0.061, "cells": 128, "mean_from_the_stack_with_no_layer": 0.045}, "r2SCAN": {"vacuum_step_hafnia_less_silica_eV": -1.402, "slab_gap_eV": 3.299, "highest_filled_state_shares": {"O": 0.94, "Si": 0.0, "Hf": 0.05, "Ta": 0.0}, "lowest_empty_state_shares": {"O": 0.37, "Si": 0.0, "Hf": 0.03, "Ta": 0.59}, "threshold_shift_V": -0.056, "largest_force_left_eV_per_angstrom": 0.101, "dopants": {"Ta": {"effective_coordination_number": 5.18, "oxygen_bond_angstrom": 1.944, "share_of_its_oxygens_on_Si": 0.27, "share_of_its_oxygens_on_Hf": 0.41}}, "Si_O_Si_bridges": 42, "oxygens_on_one_Si": 12, "O_O_bonds": 0}, "structure_from_the_learned_potentials": {"cell_angstrom": [10.5, 10.5, 31.0], "elements": "O O O O O O O O O Si O O Si Si O Si Si Si O O O O O O O Si O O O O O Si O O O O O O O O O O Si Si Si O Si O O O Si O O O Si Si O O Si Si Si O Si O Si Si O O Si O Si Si O Hf O O O O O O O Hf Hf O O O Hf Hf O Hf O O O Hf Hf O Hf O O O Hf O O O O O O Hf O O O O Hf O O Hf O Hf Hf O O O O Hf O Hf O O O O O Hf O Hf Hf O Hf Hf O Hf O Hf O O Ta O O Ta O O O O O O O O Ta O Ta Ta Ta O O Ta O O Ta O Ta O O O O O O O O Ta O Ta O Ta O O O O", "tags": "100100010010101110101101110110001101111000110010000000101110111110110000222121121221112121122211111112121211212221111122122112111222221221222122111111111111111111111111111111111111111111", "positions_angstrom": [[2.342, 2.485, 10.131], [7.977, 2.748, 6.698], [0.426, 9.484, 7.28], [2.83, 0.393, 14.631], [2.584, 2.646, 5.57], [4.185, 0.449, 6.031], [9.515, 9.741, 5.093], [1.699, 5.725, 9.742], [2.039, 4.202, 7.596], [7.746, 1.691, 7.893], [0.359, 9.843, 11.935], [6.371, 1.012, 7.436], [3.221, 1.805, 8.951], [0.568, 9.525, 5.653], [9.317, 0.961, 17.126], [5.088, 4.362, 9.102], [1.747, 5.806, 11.356], [9.56, 9.828, 8.068], [6.332, 10.297, 10.17], [1.297, 8.131, 5.156], [8.695, 6.172, 9.888], [3.916, 0.47, 9.565], [8.597, 4.931, 5.456], [8.783, 8.235, 11.655], [7.54, 2.076, 9.455], [2.41, 2.758, 11.748], [0.085, 3.268, 6.068], [5.197, 4.282, 10.726], [4.415, 2.922, 8.588], [8.351, 9.051, 7.312], [9.152, 0.88, 7.898], [5.559, 10.349, 6.689], [1.4, 3.276, 15.487], [0.243, 6.394, 11.699], [2.138, 6.81, 7.332], [3.322, 9.267, 12.379], [9.729, 9.408, 9.597], [6.366, 2.024, 11.728], [1.85, 4.293, 11.98], [9.245, 4.48, 8.04], [2.243, 1.184, 7.722], [7.773, 6.522, 7.407], [9.172, 6.638, 11.351], [4.192, 7.941, 11.815], [9.147, 3.828, 6.532], [1.614, 5.299, 5.273], [5.743, 4.799, 14.692], [8.038, 7.598, 5.07], [1.598, 0.23, 5.32], [6.657, 4.666, 8.667], [1.607, 3.85, 6.078], [4.051, 5.562, 8.59], [10.165, 6.702, 6.436], [6.602, 9.758, 5.549], [7.164, 1.086, 10.699], [1.216, 6.734, 5.997], [1.684, 1.528, 12.495], [8.075, 6.038, 12.376], [4.968, 9.732, 9.481], [2.69, 1.112, 6.153], [5.393, 3.292, 12.01], [3.026, 6.738, 11.817], [9.468, 9.661, 11.171], [4.467, 8.412, 10.267], [4.291, 0.321, 15.271], [8.066, 5.465, 8.588], [3.922, 2.716, 12.329], [8.491, 0.437, 11.388], [8.619, 6.443, 6.034], [5.19, 9.317, 7.921], [2.451, 5.576, 8.344], [8.099, 9.102, 5.7], [5.493, 3.966, 24.112], [4.024, 7.466, 25.5], [2.728, 2.219, 25.875], [1.659, 8.164, 19.9], [5.17, 9.216, 25.925], [9.332, 5.713, 21.948], [9.455, 7.41, 19.917], [8.023, 3.967, 23.922], [9.652, 6.833, 17.028], [6.61, 5.716, 24.403], [1.359, 2.219, 24.4], [4.07, 2.26, 22.14], [6.942, 0.776, 20.25], [4.873, 2.414, 18.873], [1.36, 9.218, 24.397], [8.309, 7.382, 21.703], [10.421, 2.216, 25.926], [8.301, 0.58, 21.808], [6.883, 7.529, 20.158], [2.729, 9.221, 25.872], [2.727, 5.722, 25.873], [4.023, 0.466, 25.502], [8.367, 4.048, 21.843], [9.008, 9.278, 18.44], [3.686, 4.243, 18.798], [4.451, 0.393, 20.738], [9.449, 2.292, 21.872], [4.057, 5.79, 22.311], [2.718, 0.551, 21.828], [2.774, 7.468, 23.915], [1.901, 9.217, 22.306], [5.168, 5.715, 25.925], [4.7, 4.045, 20.721], [7.978, 5.719, 25.879], [6.425, 9.766, 18.528], [2.942, 4.136, 21.894], [0.243, 3.968, 24.113], [1.55, 2.234, 22.21], [0.244, 7.468, 24.112], [10.422, 9.218, 25.925], [9.274, 7.467, 25.505], [6.8, 2.176, 22.296], [9.45, 9.322, 21.659], [5.306, 6.11, 20.705], [6.89, 9.35, 22.162], [2.814, 7.389, 18.31], [4.022, 3.965, 25.503], [8.024, 0.468, 23.92], [1.361, 0.431, 20.297], [7.98, 2.219, 25.88], [8.025, 7.466, 23.921], [0.501, 2.295, 20.249], [1.531, 5.64, 22.292], [6.611, 2.218, 24.405], [7.117, 3.552, 20.225], [6.829, 5.721, 22.13], [4.316, 8.72, 18.768], [2.773, 0.468, 23.916], [5.495, 0.468, 24.113], [9.276, 0.466, 25.504], [0.245, 0.468, 24.109], [1.359, 5.719, 24.399], [2.594, 7.29, 21.725], [5.17, 2.216, 25.93], [6.611, 9.217, 24.402], [5.682, 9.316, 20.39], [5.497, 7.466, 24.112], [9.273, 3.967, 25.506], [7.979, 9.22, 25.878], [0.011, 9.297, 19.953], [2.771, 3.968, 23.918], [10.421, 5.718, 25.927], [5.453, 2.214, 20.803], [6.537, 6.221, 14.711], [6.957, 7.855, 17.037], [8.191, 3.854, 18.594], [4.112, 5.027, 14.775], [5.144, 1.686, 14.995], [6.188, 3.856, 15.962], [9.617, 3.84, 19.788], [6.001, 4.087, 13.267], [9.366, 0.809, 19.807], [9.266, 3.764, 16.928], [3.775, 3.363, 16.868], [7.465, 7.42, 13.57], [7.173, 2.294, 17.905], [10.443, 2.42, 16.472], [5.365, 2.314, 16.838], [7.93, 0.442, 18.392], [3.084, 6.07, 19.991], [1.413, 8.066, 17.035], [8.406, 7.36, 18.21], [1.365, 6.061, 15.046], [5.605, 7.692, 12.57], [8.572, 0.022, 15.239], [7.105, 0.198, 16.447], [0.301, 7.67, 15.516], [9.148, 7.222, 14.443], [4.479, 7.996, 21.272], [7.707, 5.58, 18.451], [9.729, 9.296, 15.861], [7.731, 9.383, 13.966], [9.7, 1.488, 14.77], [2.429, 5.402, 17.513], [4.411, 0.445, 16.944], [1.875, 10.168, 13.099], [1.181, 8.791, 14.22], [5.324, 8.851, 16.995], [5.037, 9.4, 15.12], [2.515, 4.769, 15.732], [0.774, 2.268, 18.113], [5.137, 5.539, 18.739], [2.159, 3.501, 20.065], [4.146, 7.468, 16.698]]}, "structure_after_r2SCAN": {"cell_angstrom": [10.5, 10.5, 31.0], "elements": "O O O O O O O O O Si O O Si Si O Si Si Si O O O O O O O Si O O O O O Si O O O O O O O O O O Si Si Si O Si O O O Si O O O Si Si O O Si Si Si O Si O Si Si O O Si O Si Si O Hf O O O O O O O Hf Hf O O O Hf Hf O Hf O O O Hf Hf O Hf O O O Hf O O O O O O Hf O O O O Hf O O Hf O Hf Hf O O O O Hf O Hf O O O O O Hf O Hf Hf O Hf Hf O Hf O Hf O O Ta O O Ta O O O O O O O O Ta O Ta Ta Ta O O Ta O O Ta O Ta O O O O O O O O Ta O Ta O Ta O O O O", "tags": "100100010010101110101101110110001101111000110010000000101110111110110000222121121221112121122211111112121211212221111122122112111222221221222122111111111111111111111111111111111111111111", "positions_angstrom": [[2.224, 2.516, 10.055], [7.977, 2.748, 6.698], [0.426, 9.484, 7.28], [2.328, 0.502, 14.699], [2.584, 2.646, 5.57], [4.185, 0.449, 6.031], [9.515, 9.741, 5.093], [1.629, 5.735, 9.71], [2.039, 4.202, 7.596], [7.746, 1.691, 7.893], [0.248, 9.865, 11.804], [6.371, 1.012, 7.436], [3.184, 1.84, 8.942], [0.568, 9.525, 5.653], [8.623, 1.115, 17.097], [5.088, 4.369, 9.108], [1.574, 5.815, 11.324], [9.56, 9.828, 8.068], [6.241, 10.303, 10.194], [1.297, 8.131, 5.156], [8.608, 6.179, 9.911], [3.872, 0.513, 9.562], [8.597, 4.931, 5.456], [8.655, 8.26, 11.66], [7.494, 2.069, 9.454], [2.26, 2.77, 11.669], [0.085, 3.268, 6.068], [5.16, 4.299, 10.737], [4.397, 2.936, 8.603], [8.351, 9.051, 7.312], [9.152, 0.88, 7.898], [5.559, 10.349, 6.689], [0.711, 3.47, 15.458], [0.063, 6.352, 11.704], [2.138, 6.81, 7.332], [3.104, 9.326, 12.422], [9.632, 9.359, 9.577], [6.297, 2.059, 11.747], [1.738, 4.307, 11.941], [9.245, 4.48, 8.04], [2.243, 1.184, 7.722], [7.773, 6.522, 7.407], [8.991, 6.656, 11.397], [3.926, 8.014, 11.787], [9.147, 3.828, 6.532], [1.614, 5.299, 5.273], [5.224, 4.846, 14.697], [8.038, 7.598, 5.07], [1.598, 0.23, 5.32], [6.657, 4.666, 8.667], [1.607, 3.85, 6.078], [4.051, 5.562, 8.59], [10.165, 6.702, 6.436], [6.602, 9.758, 5.549], [7.068, 1.106, 10.701], [1.216, 6.734, 5.997], [1.475, 1.586, 12.425], [7.814, 6.095, 12.367], [4.887, 9.756, 9.47], [2.69, 1.112, 6.153], [5.248, 3.279, 12.006], [2.794, 6.807, 11.8], [9.326, 9.654, 11.126], [4.273, 8.482, 10.259], [3.79, 0.41, 15.328], [8.066, 5.465, 8.588], [3.785, 2.636, 12.194], [8.387, 0.442, 11.385], [8.619, 6.443, 6.034], [5.19, 9.317, 7.921], [2.451, 5.576, 8.344], [8.099, 9.102, 5.7], [4.566, 4.113, 24.075], [3.096, 7.613, 25.462], [1.8, 2.366, 25.837], [0.935, 8.27, 19.816], [4.243, 9.363, 25.888], [8.46, 5.812, 21.925], [8.701, 7.529, 19.962], [7.096, 4.114, 23.885], [9.22, 6.943, 17.06], [5.682, 5.863, 24.365], [0.432, 2.366, 24.362], [3.189, 2.397, 22.105], [6.135, 0.905, 20.206], [4.097, 2.557, 18.859], [0.433, 9.365, 24.36], [7.474, 7.501, 21.707], [9.494, 2.363, 25.889], [7.454, 0.699, 21.795], [6.039, 7.622, 20.256], [1.801, 9.368, 25.834], [1.8, 5.869, 25.836], [3.096, 0.613, 25.465], [7.47, 4.165, 21.822], [8.468, 9.383, 18.404], [2.864, 4.344, 18.783], [3.641, 0.521, 20.728], [8.566, 2.428, 21.841], [3.2, 5.945, 22.32], [1.884, 0.705, 21.793], [1.846, 7.615, 23.877], [0.921, 9.362, 22.212], [4.241, 5.862, 25.887], [3.881, 4.175, 20.718], [7.05, 5.866, 25.841], [5.871, 9.703, 18.569], [2.095, 4.302, 21.866], [-0.684, 4.115, 24.075], [0.668, 2.355, 22.165], [-0.683, 7.615, 24.074], [9.494, 9.365, 25.888], [8.347, 7.614, 25.467], [5.926, 2.335, 22.263], [8.573, 9.443, 21.678], [4.472, 6.245, 20.725], [5.999, 9.526, 22.158], [2.234, 7.456, 18.291], [3.095, 4.112, 25.465], [7.096, 0.614, 23.883], [0.61, 0.59, 20.218], [7.052, 2.366, 25.842], [7.098, 7.613, 23.883], [-0.311, 2.431, 20.212], [0.661, 5.792, 22.252], [5.683, 2.365, 24.367], [6.285, 3.691, 20.152], [5.954, 5.809, 22.146], [3.664, 8.847, 18.684], [1.846, 0.615, 23.879], [4.568, 0.615, 24.075], [8.349, 0.613, 25.466], [-0.683, 0.614, 24.071], [0.431, 5.866, 24.361], [1.74, 7.429, 21.682], [4.243, 2.364, 25.892], [5.684, 9.364, 24.365], [4.894, 9.436, 20.362], [4.57, 7.614, 24.074], [8.346, 4.114, 25.469], [7.052, 9.367, 25.84], [-0.688, 9.412, 20.054], [1.843, 4.115, 23.881], [9.493, 5.865, 25.89], [4.617, 2.336, 20.779], [6.07, 6.241, 14.686], [6.45, 7.888, 16.949], [7.394, 3.992, 18.526], [3.591, 5.045, 14.689], [4.642, 1.773, 15.039], [5.578, 3.995, 16.059], [8.808, 3.933, 19.701], [5.664, 4.06, 13.351], [8.605, 0.898, 19.826], [8.497, 3.884, 16.887], [3.079, 3.487, 16.83], [7.066, 7.407, 13.571], [6.442, 2.323, 17.888], [9.734, 2.592, 16.428], [4.678, 2.459, 16.874], [7.276, 0.49, 18.375], [2.245, 6.132, 20.007], [0.968, 8.207, 16.958], [7.901, 7.455, 18.148], [0.9, 6.23, 14.934], [5.322, 7.718, 12.544], [8.016, 0.086, 15.229], [6.561, 0.07, 16.467], [-0.134, 7.83, 15.467], [8.721, 7.275, 14.499], [3.608, 8.148, 21.213], [7.012, 5.758, 18.46], [9.283, 9.447, 15.817], [7.26, 9.374, 13.96], [9.04, 1.626, 14.749], [1.746, 5.52, 17.425], [3.876, 0.558, 16.986], [1.617, 10.229, 13.072], [0.762, 8.913, 14.166], [4.797, 8.843, 16.973], [4.48, 9.471, 15.142], [1.943, 4.874, 15.648], [0.041, 2.448, 18.083], [4.261, 5.736, 18.733], [1.351, 3.62, 20.04], [3.635, 7.46, 16.674]]}, "run_times": ["melt and quench of 2 cells with the learned potential PET-MAD, 64 runs (186 atoms): 2,757 to 5,511 s each on 4 vCPUs (AMD EPYC, Intel Xeon).", "r²SCAN relaxation, 128 runs (186 atoms): 140 to 1,916 s each on 16 vCPUs (AMD EPYC, Intel Xeon).", "HSE06 single point, 4 runs (186 atoms): 699 to 1,373 s each on 16 vCPUs (AMD EPYC, Intel Xeon)."]}